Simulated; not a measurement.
{"formula": "CsRbHfF6", "space_group": "P-31c", "property": "spin–orbit splittings at the band edges", "method": {"name": "r²SCAN with spin–orbit coupling", "program": "dft", "known_error": "In our tests on 11 semiconductors with no atom heavier than tellurium, r²SCAN's split-off energies were typically 5% under the measured ones (in Carrier and Wei, arXiv:cond-mat/0403409), while its gaps are usually too narrow, and its spin splittings have had only one test against measurement (Sakano et al., arXiv:1205.3005)."}, "notes": ["The bands, and so the gap, were made self-consistent with spin–orbit coupling, with no atom moved.", "The crystal has an inversion, which with time reversal keeps every level twofold, so no band's spins are split.", "The remaining notes are on the crystal's structure and ground state.", "The gap of a halide in r²SCAN is typically 25 to 35% too narrow, by our tests."], "values": {"r²SCAN_gap_without_the_coupling_eV": 7.5, "r²SCAN_gap_with_the_coupling_eV": 7.49, "valence_top_at": "M", "conduction_bottom_at": "Γ", "valence_spin_splitting_meV": 0, "valence_spin_splitting_coefficient_α_eV_Å": 0, "conduction_spin_splitting_meV": 0, "conduction_spin_splitting_coefficient_α_eV_Å": 0}, "structure": {"cell": {"a": 6.755, "c": 10.501}, "sites": [["Cs", "2b", 0, 0, 0], ["Rb", "2c", "1/3", "2/3", 0.25], ["Hf", "2d", "2/3", "1/3", 0.25], ["F", "12i", 0.0852, 0.4222, 0.6432]], "relaxed_in": "r²SCAN", "starting_structure": "a calculated one from the Alexandria database"}, "ground_state": {"method": "r²SCAN", "program": "dft", "energy_above_hull_meV_per_atom": 41, "magnetic_order": "none"}, "notes_on_the_results": {"notes": ["Without the coupling, neither edge is a threefold level that lies clear of the other bands, so no split-off energy is given."]}, "run_times": {"this_property": ["r²SCAN+SOC single point with band energies (18 atoms, 24 k-points, with a search for the band edges over many further k-points): 12 s on 16 vCPUs (AMD EPYC)."]}}